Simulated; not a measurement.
{"formula": "MgZn2Ga", "space_group": "Cmcm", "property": "optical response and colour of a metal", "method": {"name": "r²SCAN", "program": "dft", "known_error": "In our tests on 21 metals, its reflectance near 633 nm missed the measured one by 4 percentage points in the median, but by 19 to 28 in copper, TiN and AuAl₂, and in an earlier test by 38 in VN."}, "notes": ["The spectrum is that of independent particles, without local fields or spin–orbit coupling. The free electrons' damping isn't calculated, but taken as 0.1 eV. The transitions between bands are smeared by 0.1 eV, and their lifetimes, which would smooth peaks and dips, are left out.", "A reflectance is a flat surface's at normal incidence, and the colour is that of its mirror reflection in daylight. They and ε are means over polarisations. The film is free-standing and has that mean ε, and the sunlight is AM1.5G. The sphere is far smaller than the wavelength, and a value for a range is a mean over photon energy.", "The lowest plasmon is taken as the first energy at which ε₁ rises through zero with an ε₂ under 2, or under 5 if that zero is sharp. The strongest peak of energy loss can lie far higher. Over 8 eV ε₁ often grazes zero, so the plasmon can be many eV wide, and another zero could have counted. Its energy hasn't been tested against measurement."], "structure": {"cell": {"a": 4.107, "b": 9.558, "c": 6.828}, "sites": [["Mg", "4c", 0, 0.072, 0.25], ["Zn", "8f", 0, 0.3737, 0.0574], ["Ga", "4c", 0, 0.7806, 0.25]], "relaxed_in": "r²SCAN", "starting_structure": "a calculated one from the Alexandria database"}, "values": {"unscreened_plasma_energy_of_free_electrons_eV": 5.89, "least_unscreened_plasma_energy_over_polarisations_eV": 4.84, "polarisation_of_plasmon_and_onset": "along a", "lowest_plasmon_eV": 12.95, "interband_onset_eV": null, "reflectance_percent": {"450 nm": 77, "550 nm": 72, "633 nm": 69, "650 nm": 68}, "permittivity_at_633_nm": {"ε1": -8.2, "ε2": 50}, "interband_ε2": {"0.5 eV": 32, "0.75 eV": 29, "1 eV": 59, "1.25 eV": 60, "1.5 eV": 42, "2 eV": 48, "3 eV": 17, "5 eV": 2.5}, "plasmonic_quality_−ε1/ε2_at_633_nm": 0.16, "colour_CIELAB": {"L*": 88, "a*": 0, "b*": -4, "C*": 4}, "sunlight_absorbed_by_an_opaque_piece_percent": 29, "daylight_through_a_10_nm_film_percent": 8, "width_of_hyperbolic_range_eV": 0.0, "absorption_of_a_small_sphere_in_water_um2_per_um3": {"400 to 700 nm": 6.2, "700 to 1350 nm": 3.0}, "mean_interband_ε2_from_800_to_2500_nm": 46}, "ground_state": {"method": "r²SCAN", "program": "dft", "energy_above_hull_meV_per_atom": 31, "magnetic_order": "none"}, "notes_on_the_results": {"notes": ["The free electrons' plasma energy is 5.89 eV (7.1 along a, 5.5 along b and 4.8 along c). The plasmon is given for light polarised along a, where the crystal conducts best. That polarisation's ε₁ first rises through zero at 1.49 eV, but with an ε₂ of 27 that is too damped to count as a plasmon. The lowest zero that is sharp, or has little loss, is the plasmon at 12.95 eV.", "Up to 8 eV, the mean ε₂ of the transitions between bands has local peaks of 69 at 1.1 eV and 50 at 1.9 eV. For light polarised along a, the ε₂ of the transitions between bands is already over 1 at 0.3 eV, the lowest energy that is looked at, so no onset is given. A clear window, in which it stays under 1 just above the plasmon, is looked for only where the plasmon lies under 5 eV.", "At 633 nm, depending on the polarisation, it reflects 64% along a, 71% along b and 73% along c, a contrast of 9 points.", "The absorption of a small sphere of it in water has no strong, clear peak between 0.5 and 5 eV, but rises to 58 μm² per μm³ by 5 eV. The sphere's plasmon needs ε₁ near −3.5 and a small ε₂.", "From 0.55 eV to 1.30 eV, ε₁ is negative for one polarisation and positive for another, and that is the widest of several such stretches. But to count as hyperbolic it has to be larger in size than ε₂ in both, and no such range is 0.05 eV wide. Within that stretch it comes nearest at 0.80 eV, where ε is −49 + 28i along a, 9.8 + 31i along b and 50 + 55i along c."]}, "run_times": {"this_property": ["r²SCAN single point with independent-particle optics (8 atoms, 480 k-points, 240-point k-mesh for the optics, 89 bands, k·p interpolation between the k-points): 93 s on 4 vCPUs (AMD EPYC)."]}}